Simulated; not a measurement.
{"material": "amorphous SiO₂/largely crystalline HfO₂ with an oxide layer of 75% Ba and 25% Gd", "family": "dipole layers between amorphous silica and largely crystalline hafnia", "design": {"dopant": "Gd", "codopant": "Ba", "share": 75}, "added_cations_1e14_per_cm2": {"Ba": 5.44, "Gd": 1.81}, "method": "Learned potentials made this structure. NEP89 quenched the two films, and PET-MAD relaxed them, and then, with every mass set to 25 u, melted the middle of the stack at 5000 K, held it at 3200 K for 4.5 ps, cooled it to 1400 K in 9 ps and then to 100 K, and relaxed it. r²SCAN in VASP at 420 eV (PAW, Γ point, dipole correction) then relaxed it for up to 12 steps, towards 0.12 eV/Å. Atoms tagged 0 stayed where the potentials put them, and those tagged 2 moved as one body. A threshold shift is the vacuum step of a blank, which is the same stack with a layer of HfO₂, less this stack's. The learned potential is poor for open 4f shells, so it melted Y in place of Gd, and only the DFT relaxation tells the two apart. There Gd is trivalent, with its 4f electrons held in the core, so their levels are left out of the gap. Our DFT code has no PAW file of Eu, Gd or Yb with 4f in the core, so VASP calculated these cells. The undoped ones are our DFT code's.", "check_against_measurements": "This method missed its check: for six elements, differences between mean shifts were 0.32 V off, where 0.25 was allowed and predicting no change gives 0.44. That supports a large change's direction, and not its size. The other quantities are unchecked. No measured shift was compared for Ba. Measured with Gd alone, in other stacks: about −0.35 V from a cap of unknown dose, though +0.11 V without the gate's silicon overlayer (Caraveo-Frescas et al., Applied Physics Letters, 2012).", "limits": "There is no silicon channel, gate metal or fixed charge, and the layer was put at the interface by hand. The potentials have no explicit long-range electrostatics. PET-MAD's energies favour large dipoles more than r²SCAN's do, so it probably exaggerates differences between layers. The slab's free faces can set its gap. The melt's height is fixed by an assumed volume for each oxide, which the added thickness mostly repeats.", "note": "This is one small glass. Its step scatters from glass to glass by 0.6 to 1.2 V, depending on the layer, so only the mean of many is a prediction. A state's shares are of its weight inside VASP's PAW spheres, and another division would give other shares.", "zero_of_the_shifts": "The blank only adds HfO₂ to HfO₂, which should shift nothing, yet its vacuum step lies 0.26 ± 0.05 V from that of the stack with no layer, for an unknown cause. So the zero of these shifts is unsure by about that much, and those from the blank were mostly more negative than the measured ones.", "threshold_shift_of_all_cells_V": {"mean": -1.005, "standard_error": 0.079, "cells": 126, "mean_from_the_stack_with_no_layer": -0.74}, "r2SCAN": {"vacuum_step_hafnia_less_silica_eV": -0.888, "slab_gap_eV": 3.888, "highest_filled_state_shares": {"O": 0.93, "Si": 0.0, "Hf": 0.04, "Ba": 0.02, "Gd": 0.01}, "lowest_empty_state_shares": {"O": 0.14, "Si": 0.0, "Hf": 0.86, "Ba": 0.0, "Gd": 0.0}, "threshold_shift_V": 0.154, "largest_force_left_eV_per_angstrom": 0.311, "dopants": {"Ba": {"effective_coordination_number": 4.97, "oxygen_bond_angstrom": 2.675, "share_of_its_oxygens_on_Si": 0.62, "share_of_its_oxygens_on_Hf": 0.42}, "Gd": {"effective_coordination_number": 5.92, "oxygen_bond_angstrom": 2.28, "share_of_its_oxygens_on_Si": 0.36, "share_of_its_oxygens_on_Hf": 0.64}}, "Si_O_Si_bridges": 41, "oxygens_on_one_Si": 14, "O_O_bonds": 0}, "structure_from_the_learned_potentials": {"cell_angstrom": [10.5, 10.5, 30.0], "elements": "O O Si O O O O O O O Si O O O Si Si O O Si Si O O Si Si O O Si O Si Si O Si Si Si Si Si O Si Si O Si O Si O O O O O Si O O O O O O Si O O O O O O O Si O O Si O O O O O O Hf Hf Hf O O O Hf O O O O O Hf O O O Hf Hf Hf O O O Hf O O O O O Hf O O O O O O O Hf O O O O Hf O Hf O O Hf Hf O O O Hf O O O O O Hf O Hf Hf Hf Hf O Hf O O O Hf O Hf Ba Ba O O Gd O Ba O O O Ba Gd O O Ba Ba O", "tags": "10100010110100101111011010000011100011111111101011110000100000100001011122112221211122111112122221211212212122121111121221112222222111121112222111111111111111111", "positions_angstrom": [[8.533, 8.652, 10.301], [10.096, 2.97, 6.316], [1.015, 10.248, 11.708], [10.276, 7.886, 8.439], [8.275, 9.634, 7.796], [0.673, 5.413, 7.558], [8.407, 4.798, 10.642], [6.567, 9.819, 5.651], [1.173, 6.369, 10.02], [10.05, 1.885, 15.85], [7.968, 6.648, 6.665], [3.598, 6.533, 11.194], [10.433, 0.871, 7.861], [6.603, 4.826, 8.657], [4.902, 7.447, 10.963], [10.237, 1.318, 6.306], [5.672, 2.047, 13.276], [2.031, 0.398, 16.421], [8.945, 1.318, 11.921], [1.54, 3.347, 12.193], [8.426, 7.992, 5.809], [1.77, 2.051, 9.041], [6.697, 3.195, 12.85], [3.906, 7.888, 8.215], [1.998, 4.92, 12.152], [9.047, 0.356, 5.682], [1.273, 0.52, 8.692], [5.052, 3.951, 6.836], [8.095, 9.594, 6.183], [8.754, 8.41, 8.748], [6.238, 3.773, 11.318], [2.393, 5.602, 10.749], [2.96, 2.884, 9.708], [2.573, 0.771, 6.152], [4.541, 2.48, 7.286], [5.128, 10.182, 6.316], [2.41, 10.233, 12.45], [0.498, 5.827, 17.357], [8.912, 8.853, 11.888], [8.437, 7.761, 12.902], [6.806, 4.961, 10.301], [5.182, 8.393, 12.202], [9.11, 2.107, 17.097], [2.75, 2.539, 11.321], [1.333, 2.975, 13.718], [2.347, 10.496, 7.587], [8.263, 2.454, 12.889], [4.578, 6.407, 8.066], [9.373, 3.523, 10.286], [0.164, 3.545, 11.271], [6.155, 6.394, 10.735], [8.708, 2.033, 10.467], [7.896, 7.128, 8.234], [5.435, 1.147, 6.998], [3.135, 2.264, 6.49], [9.962, 4.317, 7.278], [8.223, 10.379, 12.107], [4.354, 2.448, 8.893], [2.32, 7.533, 7.976], [6.473, 6.124, 6.308], [8.878, 5.3, 6.555], [1.109, 0.936, 5.471], [4.424, 8.403, 9.685], [0.96, 6.769, 8.452], [9.624, 3.639, 8.725], [4.681, 8.892, 7.202], [5.628, 5.337, 7.459], [2.872, 4.489, 9.64], [3.78, 10.468, 5.392], [0.04, 8.992, 12.043], [8.321, 3.534, 17.08], [1.178, 10.189, 10.044], [5.684, 5.731, 22.597], [6.939, 2.229, 24.178], [8.528, 4.03, 19.112], [5.567, 2.064, 20.514], [8.407, 5.733, 22.784], [5.685, 2.229, 22.596], [5.647, 0.48, 24.553], [3.2, 7.56, 18.916], [5.645, 7.486, 24.553], [4.815, 3.979, 20.88], [0.574, 4.395, 16.634], [3.991, 7.775, 17.015], [0.392, 3.981, 24.545], [9.523, 7.481, 23.071], [6.947, 0.449, 20.866], [6.9, 7.6, 20.6], [7.292, 7.502, 17.339], [3.011, 0.412, 18.242], [8.188, 7.544, 19.082], [6.941, 9.228, 24.178], [4.455, 0.447, 21.058], [3.159, 2.232, 22.793], [5.688, 9.226, 22.595], [9.522, 3.981, 23.07], [0.393, 0.48, 24.546], [1.76, 9.105, 18.534], [8.409, 9.23, 22.785], [4.422, 1.994, 18.905], [4.409, 7.53, 20.938], [4.271, 7.484, 23.083], [5.827, 9.049, 15.247], [8.089, 7.479, 24.601], [2.834, 3.981, 24.605], [3.573, 3.44, 16.558], [5.646, 3.983, 24.554], [4.335, 9.279, 19.044], [8.086, 3.981, 24.597], [1.684, 9.23, 24.178], [9.663, 4.026, 20.801], [0.392, 7.481, 24.546], [1.769, 7.463, 20.534], [9.751, 2.147, 18.692], [5.623, 5.896, 20.507], [8.131, 0.829, 17.308], [8.288, 0.497, 19.413], [0.435, 5.725, 22.589], [9.818, 5.785, 18.634], [1.685, 5.729, 24.177], [6.941, 5.731, 24.178], [4.388, 5.865, 18.97], [1.777, 0.437, 20.312], [7.289, 2.515, 19.513], [9.522, 0.482, 23.072], [3.157, 9.234, 22.792], [2.833, 0.482, 24.608], [3.158, 5.733, 22.791], [0.432, 2.229, 22.591], [8.088, 0.48, 24.6], [4.273, 0.482, 23.084], [9.774, 0.551, 20.861], [5.662, 8.893, 17.161], [0.639, 9.219, 20.334], [5.687, 9.318, 20.544], [4.274, 3.984, 23.081], [9.522, 9.228, 18.993], [0.775, 2.171, 20.243], [1.714, 4.012, 20.394], [0.434, 9.226, 22.59], [8.405, 2.23, 22.784], [1.686, 2.231, 24.177], [2.831, 7.481, 24.606], [0.628, 5.788, 20.449], [4.843, 0.384, 11.564], [5.759, 2.285, 16.065], [9.724, 7.366, 20.857], [1.774, 5.965, 18.408], [1.721, 2.564, 15.944], [6.935, 4.366, 13.921], [10.27, 9.489, 16.452], [7.272, 5.476, 19.402], [1.834, 2.182, 18.437], [0.05, 1.046, 12.094], [6.493, 6.992, 14.075], [3.286, 3.929, 18.652], [6.962, 9.465, 18.871], [0.168, 7.011, 16.362], [9.546, 4.438, 14.446], [3.339, 9.271, 14.825], [4.595, 0.167, 16.937]]}, "structure_after_r2SCAN": {"cell_angstrom": [10.5, 10.5, 30.0], "elements": "O O Si O O O O O O O Si O O O Si Si O O Si Si O O Si Si O O Si O Si Si O Si Si Si Si Si O Si Si O Si O Si O O O O O Si O O O O O O Si O O O O O O O Si O O Si O O O O O O Hf Hf Hf O O O Hf O O O O O Hf O O O Hf Hf Hf O O O Hf O O O O O Hf O O O O O O O Hf O O O O Hf O Hf O O Hf Hf O O O Hf O O O O O Hf O Hf Hf Hf Hf O Hf O O O Hf O Hf Ba Ba O O Gd O Ba O O O Ba Gd O O Ba Ba O", "tags": "10100010110100101111011010000011100011111111101011110000100000100001011122112221211122111112122221211212212122121111121221112222222111121112222111111111111111111", "positions_angstrom": [[8.484, 8.672, 10.299], [10.096, 2.97, 6.316], [0.829, 10.256, 11.651], [10.276, 7.886, 8.439], [8.275, 9.634, 7.796], [0.673, 5.413, 7.558], [8.372, 4.79, 10.652], [6.567, 9.819, 5.651], [1.178, 6.382, 10.022], [9.126, 2.017, 15.615], [7.968, 6.648, 6.665], [3.622, 6.513, 11.198], [10.433, 0.871, 7.861], [6.603, 4.826, 8.657], [4.92, 7.445, 10.918], [10.237, 1.318, 6.306], [5.516, 2.489, 13.501], [1.069, 0.563, 16.197], [8.756, 1.339, 11.897], [1.466, 3.372, 12.117], [8.426, 7.992, 5.809], [1.794, 2.018, 9.083], [6.628, 3.414, 12.824], [3.906, 7.888, 8.215], [1.909, 4.959, 12.135], [9.047, 0.356, 5.682], [1.273, 0.52, 8.692], [5.052, 3.951, 6.836], [8.095, 9.594, 6.183], [8.754, 8.41, 8.748], [6.133, 3.785, 11.236], [2.406, 5.607, 10.737], [2.994, 2.855, 9.742], [2.573, 0.771, 6.152], [4.541, 2.48, 7.286], [5.128, 10.182, 6.316], [2.189, 10.24, 12.448], [-0.471, 6.112, 16.976], [8.743, 8.858, 11.903], [8.29, 7.749, 12.929], [6.764, 4.965, 10.285], [5.269, 8.348, 12.155], [8.108, 2.399, 16.745], [2.718, 2.561, 11.356], [1.106, 2.979, 13.588], [2.347, 10.496, 7.587], [8.073, 2.504, 12.798], [4.578, 6.407, 8.066], [9.297, 3.491, 10.256], [0.116, 3.552, 11.184], [6.163, 6.419, 10.646], [8.605, 2.014, 10.411], [7.896, 7.128, 8.234], [5.435, 1.147, 6.998], [3.135, 2.264, 6.49], [9.962, 4.317, 7.278], [8.062, 10.378, 12.166], [4.354, 2.448, 8.893], [2.32, 7.533, 7.976], [6.473, 6.124, 6.308], [8.878, 5.3, 6.555], [1.109, 0.936, 5.471], [4.384, 8.399, 9.68], [0.96, 6.769, 8.452], [9.624, 3.639, 8.725], [4.681, 8.892, 7.202], [5.628, 5.337, 7.459], [2.862, 4.465, 9.654], [3.78, 10.468, 5.392], [-0.115, 8.985, 12.091], [7.322, 3.819, 16.748], [1.044, 10.158, 10.015], [4.595, 6.032, 22.21], [5.85, 2.53, 23.791], [7.488, 4.349, 18.72], [4.543, 2.367, 20.157], [7.318, 6.035, 22.396], [4.596, 2.531, 22.209], [4.558, 0.782, 24.166], [2.173, 7.835, 18.671], [4.556, 7.787, 24.166], [3.768, 4.282, 20.493], [-0.392, 4.71, 16.206], [3.058, 8.015, 16.772], [-0.697, 4.283, 24.158], [8.434, 7.783, 22.684], [5.89, 0.758, 20.489], [5.829, 7.913, 20.232], [6.396, 7.886, 16.916], [2.018, 0.665, 17.97], [7.157, 7.878, 18.755], [5.852, 9.529, 23.791], [3.404, 0.754, 20.681], [2.07, 2.534, 22.406], [4.598, 9.528, 22.208], [8.433, 4.283, 22.683], [-0.696, 0.782, 24.158], [0.739, 9.348, 18.244], [7.32, 9.532, 22.398], [3.422, 2.256, 18.554], [3.35, 7.821, 20.57], [3.182, 7.786, 22.696], [4.742, 9.278, 14.849], [7.0, 7.781, 24.214], [1.745, 4.283, 24.218], [2.587, 3.83, 16.333], [4.557, 4.285, 24.166], [3.293, 9.564, 18.713], [6.997, 4.283, 24.21], [0.595, 9.532, 23.791], [8.562, 4.369, 20.438], [-0.697, 7.783, 24.158], [0.692, 7.728, 20.23], [8.714, 2.448, 18.365], [4.614, 6.2, 20.143], [7.091, 1.135, 16.986], [7.241, 0.813, 19.053], [-0.654, 6.027, 22.202], [8.804, 6.084, 18.201], [0.596, 6.031, 23.79], [5.852, 6.033, 23.791], [3.395, 6.18, 18.625], [0.697, 0.696, 20.012], [6.243, 2.85, 19.157], [8.433, 0.784, 22.685], [2.068, 9.535, 22.405], [1.744, 0.784, 24.22], [2.069, 6.034, 22.404], [-0.657, 2.531, 22.204], [6.999, 0.782, 24.213], [3.184, 0.784, 22.697], [8.698, 0.862, 20.505], [4.643, 9.22, 16.797], [-0.41, 9.492, 19.993], [4.641, 9.632, 20.184], [3.184, 4.285, 22.694], [8.484, 9.549, 18.656], [-0.294, 2.432, 19.91], [0.592, 4.301, 20.067], [-0.655, 9.528, 22.203], [7.316, 2.532, 22.397], [0.597, 2.532, 23.79], [1.742, 7.783, 24.219], [-0.453, 6.064, 20.085], [4.727, 0.26, 12.5], [4.774, 2.681, 16.013], [8.627, 7.65, 20.447], [0.756, 6.264, 18.091], [0.775, 2.78, 15.729], [7.023, 4.791, 13.559], [9.244, 9.833, 16.158], [6.254, 5.815, 19.018], [0.821, 2.418, 18.168], [-0.143, 1.029, 12.04], [6.135, 7.158, 14.267], [2.266, 4.232, 18.412], [5.933, 9.748, 18.526], [-0.619, 7.315, 15.923], [9.476, 5.4, 13.603], [2.026, 9.04, 14.742], [3.637, 0.454, 16.651]]}, "run_times": ["melt and quench of 2 cells with the learned potential PET-MAD, 64 runs (161 atoms): 1,948 to 7,378 s each on 4 vCPUs (AMD EPYC, Intel Xeon).", "r²SCAN relaxation in VASP, 126 runs (161 atoms): 1,208 to 7,001 s each on 16 vCPUs (AMD EPYC, Intel Xeon).", "HSE06 single point in VASP, 4 runs (161 atoms): 1,937 to 2,268 s each on 16 vCPUs (AMD EPYC)."]}